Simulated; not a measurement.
{"formula": "K2NpPuBr8", "space_group": "P-1", "property": "Mössbauer parameters", "of": {"nucleus": "237Np"}, "method": {"name": "r²SCAN", "program": "dft", "known_error": "In our tests its isomer shifts missed 6 measured ones by 6 mm/s on average, of a range of 92."}, "notes": ["The parameters are for atoms at rest. They are calculated with harder PAW data than usual. Velocities are for the γ ray of 59.54 keV. They are calculated without the U, on the structure and in the magnetic order that r²SCAN+U gave. The coupling is eQVzz, for the ground level's tabulated quadrupole moment Q of +3886 mb (Stone, IAEA, INDC(NDS)-0833, 2021).", "The isomer shift is against NpAl₂, from the density at the nucleus by a straight line that is fitted to the measured shifts of 6 sites. So few sites, of which only one is in a metal, make the known error itself unsure. The one of Np(VI) was missed by 16 mm/s when it was left out of the fit. We haven't compared this nucleus's calculated couplings with measured ones.", "Spin–orbit coupling is left out, which can move the gradients at and beside Np and Pu. In our tests it moved some heavy elements' by next to nothing, and Bi's in Bi₂Se₃ by over half.", "The gradients are those of the magnetic state, whose order, uneven filling of the orbitals or slight distortion can give a site a gradient or an asymmetry that the structure's symmetry forbids.", "The remaining notes are on the crystal's structure and ground state.", "The ground state's moments on neptunium and plutonium are the spins alone, without the orbital moments that spin–orbit coupling brings. The real moments on neptunium and plutonium, and their order, may be quite different, or they may vanish.", "r²SCAN+U can choose the wrong magnetic order, or give one to a crystal that really has none."], "caution": "The crystal's structure or ground state is in some doubt; see the notes after the results.", "structure": {"cell": {"a": 6.945, "b": 7.515, "c": 9.033, "alpha": 90.27, "beta": 90.51, "gamma": 91.96}, "sites": [["K", "2i", 0.499, 0.4982, 0.2508], ["Np", "1a", 0, 0, 0], ["Pu", "1b", 0, 0, 0.5], ["Br", "2i", 0.2266, 0.8636, 0.2519], ["Br", "2i", 0.2296, 0.8678, 0.75], ["Br", "2i", 0.2314, 0.3204, 0.996], ["Br", "2i", 0.2291, 0.317, 0.4989]], "relaxed_in": "r²SCAN+U (U = 1 eV on Np and 1 eV on Pu)", "starting_structure": "a calculated one from the Alexandria database"}, "values": {"sites": {"Np": {"isomer_shift_mm_per_s": 30, "quadrupole_coupling_mm_per_s": null}}}, "ground_state": {"method": "r²SCAN+U", "program": "dft", "energy_above_hull_meV_per_atom": 61, "magnetic_order": "ferromagnetic", "kind_of_order_is_decided_in_this_method": false}, "notes_on_the_results": {"notes": ["At Np the calculation gives a quadrupole coupling eQVzz of +47.30 mm/s, from Vzz = +24.2 at 89° to its shortest bond (to Br) and η = 0.87, with Vzz in 10²¹ V/m².", "No quadrupole coupling is given as a value, since the f shell may be partly filled, and this calculation can't be relied on for which of its orbitals are filled.", "No hyperfine field is given, since at Np it usually comes mostly from the 5f electrons' orbital moment, which needs spin–orbit coupling.", "The remaining notes are on the crystal's structure and ground state.", "The magnetic order is undecided, since the lowest states are too close to rank with confidence.", "The electrons with a U may settle in several states, and this is the lowest that a search found in this cell. An order of f orbitals can distort a crystal far more here than it really does."]}, "run_times": {"this_property": ["r²SCAN single point (12 atoms, 24 k-points, spin-polarised): 2.6 min on 4 vCPUs (Intel Xeon).", "r²SCAN single point (12 atoms, 80 k-points, spin-polarised): 64 s on 16 vCPUs (Intel Xeon).", "r²SCAN single point with electric field gradients (12 atoms, 80 k-points, spin-polarised, 800 eV cutoff): 6.8 min on 16 vCPUs (Intel Xeon).", "Together these used 2.3 vCPU-hours."]}}